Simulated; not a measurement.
{"formula": "Co4AlGe", "space_group": "Pmc2_1", "property": "magnetic ground state among collinear orders", "method": {"name": "r²SCAN", "program": "dft", "known_error": "On metals of V to Ni other than oxides and halides in our tests, it told rightly whether a magnet has a net moment or is an antiferromagnet in 82 of 96, made strong magnets' net moments 14% too large on average, and gave moments to 13 of 22 that have no magnetic order. Its competing phases and elements may have used one too. Put on one zero, their energies agreed within 0.13 meV per atom in nine of ten, but about one magnetic run in fifty ended in another state."}, "notes": ["The moments are spins alone, and a site's is that within a sphere whose radius is about 0.4 of its atom's shortest bond.", "A label such as Co1 counts that element's sites, in the structure's order.", "Moments that are too large can reverse the polarisation's sign, as they do in iron.", "r²SCAN puts the magnetic metals Cr, Fe and Co too low in energy beside many of their compounds, so one that has been made can seem unstable, most of all where that element is among its competing phases.", "In our tests r²SCAN made most magnetic metals' net moments too large, a few by over half. A weak moment can be several times too large, and even a large one may not be real."], "caution": "Some of these results are doubtful; see the notes after them.", "structure": {"cell": {"a": 3.866, "b": 7.274, "c": 4.903}, "sites": [["Co", "2a", 0, 0.0162, 0], ["Co", "2a", 0, 0.3134, 0.383], ["Co", "2b", 0.5, 0.162, 0.718], ["Co", "2b", 0.5, 0.5004, 0.5938], ["Al", "2a", 0, 0.356, 0.8653], ["Ge", "2b", 0.5, 0.1759, 0.2238]], "relaxed_in": "r²SCAN", "starting_structure": "a guess, made by putting other elements into another crystal's structure, and relaxing or resizing it with learned potentials"}, "values": {"magnetic_order": "ferromagnetic", "kind_of_order_is_decided_in_this_method": true, "net_moment_μB_per_formula_unit": 4.68, "magnetisation_T": 0.79, "site_moments_μB": {"Co1": 1.6, "Co2": 0.82, "Co3": 1.33, "Co4": 1.41, "Al": -0.05, "Ge": -0.03}, "spin_polarisation_at_fermi_level_percent": -35, "list_of_orders": [{"order": "parallel spins", "energy_meV_per_magnetic_atom": 0}, {"order": "spins opposed in none of the Co4–Co4 pairs at 2.45 Å, none of the Co1–Co2 pairs at 2.46 Å, none of the Co3–Co4 pairs at 2.54 Å, half of the Co1–Co3 pairs at 2.56 Å and none of the Co3–Co3 pairs at 3.40 Å", "energy_meV_per_magnetic_atom": 21}, {"order": "spins opposed in none of the Co4–Co4 pairs at 2.45 Å, none of the Co1–Co2 pairs at 2.46 Å, none of the Co3–Co4 pairs at 2.54 Å, half of the Co1–Co3 pairs at 2.56 Å and all of the Co3–Co3 pairs at 3.40 Å", "energy_meV_per_magnetic_atom": 23}, {"order": "spins opposed in all of the Co4–Co4 pairs at 2.45 Å, none of the Co1–Co2 pairs at 2.46 Å, none of the Co3–Co4 pairs at 2.54 Å, none of the Co1–Co3 pairs at 2.56 Å and none of the Co3–Co3 pairs at 3.40 Å", "energy_meV_per_magnetic_atom": 45}]}, "ground_state": {"method": "r²SCAN", "program": "dft", "energy_above_hull_meV_per_atom": 121}, "notes_on_the_results": {"notes": ["By their coarse meshes of k-points, the list's energies can be several meV off.", "The polarisation is averaged over about 0.1 eV, and is negative since it favours the minority spin.", "This is the lowest state found from 41 collinear starts. The list's distances and energies, per Co, are from rougher runs with fewer k-points, on the structure relaxed from parallel spins. With the two compared states relaxed and with the full k-points, the best other state lies 5.0 meV per Co higher. The list leaves out further states, from +44 up."]}}